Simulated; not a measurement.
{"formula": "Mg3ZnSe4", "space_group": "P-43m", "property": "point defect", "of": {"defect": "Al on Zn's site"}, "method": {"name": "HSE06 supercell at one k-point, with the atoms held where r²SCAN+rVV10 left them after a search in PBEsol, and corrected for its size", "program": "VASP 6.6.1, with our DFT code for the band gap and the permittivities, and pydefect 0.10.1 for the correction", "known_error": "Twenty donors' levels were 0.13 eV from measured ones on average, but the eight deeper than 0.1 eV were 0.3 off and the worst 1.2."}, "notes": ["Charges from +1 to −1 were calculated, in a supercell of 48 atoms whose images lie 10.1 Å apart. There, at one mean-value k-point, away from Γ, VASP relaxed eleven defect structures with PBEsol, and then, with r²SCAN+rVV10, the best at each charge that the defect held. A relaxation stops, often at its first step in the second functional, once it is predicted to gain under 4 meV more in the first or 8 meV in the second, and that gain is counted. One that runs out of steps may have up to 50 meV left. The size correction (after Kumagai and Oba) uses a static permittivity of 7.3.", "Only the nearest neighbours are listed, so longer bonds may be left out.", "The remaining notes are on the crystal's structure and ground state.", "The gap in r²SCAN+rVV10 is typically 20 to 30% too narrow, by our tests."], "caution": "Some of these results are doubtful; see the notes after them.", "values": {"host_band_gap_eV": 3.25, "stable_charges": [1, 0], "transition_levels": [{"charges": "+1/0", "above_valence_band_eV": 3.2, "below_conduction_band_eV": 0.05, "kind": "shallow donor"}]}, "structure": {"cell": {"a": 5.857}, "sites": [["Mg", "3c", 0, 0.5, 0.5], ["Zn", "1a", 0, 0, 0], ["Se", "4e", 0.2434, 0.2434, 0.2434]], "relaxed_in": "r²SCAN+rVV10", "starting_structure": "a calculated one from the Alexandria database"}, "ground_state": {"method": "r²SCAN+rVV10", "program": "our DFT code", "energy_above_hull_meV_per_atom": 31, "magnetic_order": "none"}, "notes_on_the_results": {"notes": ["VASP then ran HSE06 on three of the defect's structures and on the perfect cell, with the atoms held. Those are the states that were stable in r²SCAN or might become so, and the hybrid hasn't tested any other charge. The valence-band top is the perfect cell's highest level, moved by r²SCAN's step from its k-point to the true top, and the gap of 3.2 eV is HSE06's by our DFT code.", "As the Fermi level rises through the gap, the defect's charge goes from +1 to 0. (+1/0) is shallow: no deeper state of its electron was found, and a hydrogen-like model with a calculated band mass of 0.2 free-electron masses binds it by roughly 0.052 eV. No negative state was found to be stable in the gap (though the crossing (+1/−1) lies only 0.17 eV inside the conduction band).", "Counting from the valence-band top, the study from r²SCAN+rVV10's energies, in the same gap, has (+1/0) shallow, about 0.052 eV from the conduction-band bottom by a hydrogen-like model.", "At a charge of +1, it has 4 Se at 2.43 Å, where Zn had 4 Se at 2.47 Å.", "A shallow level's depth isn't the hybrid's own, since the model takes its mass and permittivity from the study in r²SCAN. HSE06 often makes so wide a gap too narrow, by a few tenths of an eV or, in the widest, by over 2 eV, so levels may lie further from one edge or both than is given, and one just inside the true gap may be missed."]}, "run_times": {"this_property": ["Our DFT code, r²SCAN single point, 2 runs (8 atoms): 7 s (54 k-points) and 27 s (256 k-points) on 4 vCPUs.", "Our DFT code, r²SCAN single point with band energies, 3 runs (8 atoms): from 4 s (54 k-points, bands at 2 k-points) to 9 s (54 k-points, bands at 19 k-points) on 4 vCPUs, summing to 21 s.", "Our DFT code, HSE06 single point (8 atoms, 54 k-points): 9 s on 16 vCPUs (AMD EPYC).", "Our DFT code, r²SCAN DFPT Γ-point phonons, permittivity and Born charges with their ground state (8 atoms, 5×5×5 k-mesh, further k-points of its own for the field's response): 71 s on 4 vCPUs (Intel Xeon 6975P-C).", "pydefect, finite-size charge corrections, 16 runs: 2 to 3 s each on 4 vCPUs (AMD EPYC), summing to 34 s.", "Its runs, timed or not, include those on the perfect crystal, and the semilocal search for the defect's structures."]}}